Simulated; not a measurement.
{"formula": "CrRh2", "space_group": "I4/mmm", "property": "electric field gradients and quadrupole couplings", "method": {"name": "r²SCAN", "program": "dft", "known_error": "In our tests on 74 crystals, none a known magnet or with a U, 83 quadrupole couplings lay typically 10% from the measured ones, but small ones can be far off, and in four salts with nearly degenerate d orbitals Fe's Mössbauer splittings were mostly 1.6 to 3 times too large."}, "notes": ["The gradients are for atoms at rest. Vzz is the tensor's principal value of largest size. A coupling is the size of eQVzz/h, for the isotope's tabulated quadrupole moment Q (Stone, IAEA, INDC(NDS)-0833, 2021).", "The gradients are those of the magnetic state, whose order, uneven filling of the orbitals or slight distortion can give a site a gradient or an asymmetry that the structure's symmetry forbids. Where it makes a site's atoms differ, the largest is given. An NQR line leaves out the hyperfine field of that order, which would split it.", "The remaining notes are on the crystal's structure and ground state.", "r²SCAN puts the magnetic metals Cr, Fe and Co too low in energy beside many of their compounds, so one that has been made can seem unstable, most of all where that element is among its competing phases.", "r²SCAN can give a metal moments that are too large, or that the real one lacks, and can choose the wrong order.", "r²SCAN's large moments on Cr made several metals' volumes over 5% too large in our tests."], "caution": "Some of these results are doubtful; see the notes after them.", "values": {"sites": {"Cr": {"Vzz_1e21_V_per_m2": -1.87, "asymmetry": 0.08, "Vzz_axis": "along c", "isotope": "53Cr", "quadrupole_coupling_size_MHz": 6.77, "highest_NQR_line_MHz": 3.39}, "Rh": {"Vzz_1e21_V_per_m2": 1.15, "asymmetry": 0.67}}}, "structure": {"cell": {"a": 2.678, "c": 11.309}, "sites": [["Cr", "2a", 0, 0, 0], ["Rh", "4e", 0, 0, 0.3369]], "relaxed_in": "r²SCAN", "starting_structure": "a calculated one from the Alexandria database"}, "ground_state": {"method": "r²SCAN", "program": "dft", "energy_above_hull_meV_per_atom": 38, "magnetic_order": "antiferromagnetic"}, "notes_on_the_results": {"notes": ["By Löwdin's projections, Cr's d orbitals hold 4.93 electrons, and dxy + dx²−y² − (dxz + dyz)/2 − dz² is +0.01, with z along the axis of Vzz. These counts move charge from anions to cations, so they compare only between sites with like neighbours, and to about 0.03 electron. A positive imbalance makes Vzz more positive, but uneven p orbitals, which aren't counted, often outweigh it.", "At Rh, a coarser mesh of k-points may change the gradient by up to a quarter, or by 0.04 × 10²¹ V/m² where it is small."]}, "run_times": {"this_property": ["r²SCAN single point with electric field gradients, 2 runs (6 atoms, spin-polarised): 25 s (2,304 k-points) and 44 s (4,500 k-points) on 16 vCPUs (Intel Xeon).", "r²SCAN single point (6 atoms, 972 k-points, spin-polarised): 58 s on 4 vCPUs (Intel Xeon).", "Together these used 22 vCPU-minutes."]}}